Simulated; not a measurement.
{"formula": "La2MgNbO6", "space_group": "P2_1/c", "property": "relaxed structure and formation energy", "method": {"name": "r²SCAN", "program": "dft", "known_error": "On oxides and halides in our tests, it missed measured formation enthalpies by 0.07 eV per atom and volumes by 1% on average. Its competing phases and elements may have used one too. Put on one zero, their energies agreed within 0.13 meV per atom in nine of ten, but about one magnetic run in fifty ended in another state."}, "notes": ["A learned potential took the relaxation's first steps, and DFT finished it. No distortion of lower symmetry was looked for, except any that an order of spins or orbitals brings, so the crystal may be unstable against one.", "The hull is built from a list of measured and predicted phases of these elements, in the same method. Most of those were relaxed by a learned potential and then loosely by DFT, which in a few left the potential's cell as it was.", "In our tests the cohesive energies of 22 transition metals missed by 0.4 eV per atom on average, and a compound carries its elements' errors in proportion.", "A label such as O1 counts that element's sites, in the structure's order.", "The relaxed crystal is itself among the listed phases, one from the Materials Project.", "r²SCAN can choose the wrong magnetic order, or give one to a crystal that really has none."], "caution": "Some of these results are doubtful; see the notes after them.", "structure": {"cell": {"a": 5.682, "b": 5.663, "c": 9.807, "beta": 125.52}, "sites": [["La", "4e", 0.2433, 0.0525, 0.7513], ["Mg", "2a", 0, 0, 0], ["Nb", "2d", 0.5, 0, 0.5], ["O", "4e", 0.1639, 0.1981, 0.4587], ["O", "4e", 0.2418, 0.7093, 0.4478], ["O", "4e", 0.3405, 0.0119, 0.2517]], "relaxed_in": "r²SCAN", "before_relaxation": {"source": "a calculated one from the Materials Project", "space_group": "P2_1/c", "cell": {"a": 5.709, "b": 5.735, "c": 9.851, "beta": 125.36}, "sites": [["La", "4e", 0.2411, 0.0562, 0.7508], ["Mg", "2a", 0, 0, 0], ["Nb", "2d", 0.5, 0, 0.5], ["O", "4e", 0.1578, 0.1957, 0.4542], ["O", "4e", 0.2435, 0.7065, 0.4462], ["O", "4e", 0.3453, 0.0179, 0.2508]]}}, "values": {"formation_energy_eV_per_atom": -3.339, "energy_above_hull_meV_per_atom": 32, "cohesive_energy_eV_per_atom": 6.64, "band_gap_eV": 0.64, "gap_is_direct": false, "least_direct_gap_eV": 0.67, "density_g_per_cm3": 6.35, "volume_Å3_per_atom": 12.84, "magnetic_order": "ferromagnetic", "kind_of_order_is_decided_in_this_method": false, "net_moment_μB_per_formula_unit": 1.0, "dimensions_of_bonding": 3, "is_polar": false, "nearest_neighbours_Å": {"Nb–O": 2.04, "Mg–O": 2.07, "La–O": 2.41}, "neighbours": {"La": "8 O at 2.41 to 2.83 Å [2 more O at 3.24 to 3.32 Å]", "Mg": "6 O (2 at 2.07, 2 at 2.09 and 2 at 2.10 Å) [MgO₆ octahedron]", "Nb": "6 O (2 at 2.04, 2 at 2.05 and 2 at 2.06 Å) [NbO₆ octahedron, angles 87 to 93°]", "O1": "1 Nb at 2.04 Å, 1 Mg at 2.10 Å and 3 La (1 at 2.46, 1 at 2.72 and 1 at 2.76 Å)", "O2": "1 Nb at 2.06 Å, 1 Mg at 2.09 Å and 3 La (1 at 2.44, 1 at 2.64 and 1 at 2.83 Å)", "O3": "1 Nb at 2.05 Å, 1 Mg at 2.07 Å and 2 La at 2.41 and 2.53 Å"}, "shortest_distances_of_other_pairs_Å": {"La–Nb": 3.22, "La–Mg": 3.23, "La–La": 3.95, "Mg–Nb": 3.99}, "lowest_mixture_of_other_formulas": [{"formula": "La3NbO7", "space_group": "Pnma", "share_of_atoms": 0.7, "formation_energy_eV_per_atom": -3.578, "structure_is_from": "the Materials Project"}, {"formula": "MgO", "space_group": "Fm-3m", "share_of_atoms": 0.2, "formation_energy_eV_per_atom": -2.973, "structure_is_from": "the Materials Project"}, {"formula": "LaNb3O6", "space_group": "P-62m", "share_of_atoms": 0.091, "formation_energy_eV_per_atom": -2.992, "structure_is_from": "our own calculations"}, {"formula": "Nb", "share_of_atoms": 0.009}], "energy_above_that_mixture_meV_per_atom": 32}, "notes_on_the_results": {"notes": ["Through its 8 O, La shares faces with 1 Mg and 1 Nb, edges with 4 La, 2 Mg and 2 Nb, and corners with 6 La, 1 Mg and 1 Nb. Through its 6 O, Mg shares faces with 2 La, edges with 4 La, and corners with 2 La and 6 Nb. Through its 6 O, Nb shares faces with 2 La, edges with 4 La, and corners with 2 La and 6 Mg.", "The formation energy is relative to double hcp La, hcp Mg, bcc Nb and O₂ molecules.", "Learned potentials relaxed some other structures of this formula and put them higher, and DFT didn't calculate them. The nearest is in space group Fm-3m, and is estimated to lie about 105 meV per atom higher.", "The magnetic order is undecided, since the lowest states are too close to rank with confidence.", "The gap depends on the order: in r²SCAN and on the same k-points, another state, with opposed spins and no net moment, has a gap that is 0.09 eV wider.", "The band gap is indirect, from a point near k = (0, 0.22, 0) to the zone-boundary point k = (0.5, 0, −1). Both edges of the gap belong to the majority spin. The least direct gap within one spin lies at Γ. Here k is in the reciprocal axes of the conventional cell.", "Without a U, the gap in r²SCAN of a compound with moments on an open d shell can be several times too narrow."]}, "run_times": {"relaxation_and_ground_state": ["The learned potential PET-MAD, first guess at the structure, which DFT may not use (20 atoms): 11 s on 4 vCPUs (Intel Xeon).", "r²SCAN single point, 2 runs (20 atoms): 11 s (72 k-points, light settings) and 21 s (36 k-points, spin-polarised) on 4 vCPUs (AMD EPYC).", "r²SCAN single point, 16 runs (spin-polarised): from 8 s (20 atoms, 72 k-points, light settings) to 55 s (40 atoms, 80 k-points) on 16 vCPUs (AMD EPYC), summing to 5.2 min.", "r²SCAN relaxation (20 atoms, 72 k-points, spin-polarised, 6 steps): 19 s on 16 vCPUs (AMD EPYC).", "r²SCAN single point with band energies, 3 runs (20 atoms, 160 k-points, spin-polarised): from 19 s (bands at 19 k-points) to 48 s (bands at 161 k-points) on 16 vCPUs (AMD EPYC), summing to 94 s.", "Together these used 1.9 vCPU-hours."]}}